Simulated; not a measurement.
{"formula": "Ba5Nb4O15", "space_group": "P-3m1", "property": "the electronic and static permittivities, Born charges and optical vibrations at Γ", "method": {"name": "the dielectric response, starting from the crystal as relaxed in PBEsol", "program": "our DFT code", "run_in": "PBEsol", "as_run": ["Our DFT code calculated the response to a field and the vibrations at Γ by perturbation theory in PBEsol, for the relaxed crystal."], "by_quantity": ["birefringence: PBEsol, of the electrons alone, at long wavelengths; in size", "refractive index: PBEsol, of the electrons alone, at long wavelengths"], "in_general": "Perturbation theory gives the electronic permittivity and, except in most magnets, the Born charges. Where it can't take the ground state's functional, another stands in. Harmonic vibrations give the ions' part. Against measurements, r²SCAN's electronic permittivity was typically 5% off (HSE06's 2%), at worst 31% high or 66% low, and the top frequency 3%. Across 120 crystals, r²SCAN's static permittivity was typically 4% off below 20, and 21% above. Our DFT code gives the electrons' response and force constants. A repeat uses VASP. Our own scripts take slopes where runs give only forces or Berry phases, impose symmetry and sum rules, find the modes, and apply Gonze and Lee's formulas."}, "notes": ["Our DFT code calculated the response to a field and the vibrations at Γ by perturbation theory in PBEsol, for the relaxed crystal."], "values": {"electronic_permittivity": 5.14, "static_permittivity": 64.1, "refractive_index": 2.268, "birefringence": 0.138, "lowest_optical_vibration_at_Γ_in_cm⁻¹": 65, "highest_vibration_at_Γ_without_the_longitudinal_shift_in_cm⁻¹": 836, "highest_vibration_at_Γ_with_the_longitudinal_shift_in_cm⁻¹": 841}, "structure": {"cell": {"a": 5.767, "c": 11.724}, "sites": [["Ba", "1a", 0, 0, 0], ["Ba", "2d", "1/3", "2/3", 0.2097], ["Ba", "2d", "1/3", "2/3", 0.5703], ["Nb", "2c", 0, 0, 0.3172], ["Nb", "2d", "1/3", "2/3", 0.8948], ["O", "3e", 0.5, 0, 0], ["O", "6i", 0.1649, 0.8351, 0.3881], ["O", "6i", 0.1685, 0.8315, 0.8076]], "relaxed_in": "PBEsol", "starting_structure": "a measured one from the Crystallography Open Database"}, "notes_on_the_results": {"notes": ["Electronic permittivity ε∞, with the ions held: 5.35 in the plane of a and b and 4.73 along c, with a mean of 5.14. Well below the gap and above the vibrations, the mean gives a refractive index of 2.268, and the birefringence is 0.138, with the lower index for a field along c.", "Born charges in e, as means over directions, with their range over an element's sites: Ba +2.65 to +3.20, Nb +5.82 to +7.32, O −3.06 to −2.45.", "Static permittivity, with the ions free and the cell held: 84.6 in the plane of a and b and 23.0 along c, with a mean of 64.1. Of the 58.9 that the ions add to the mean, 28.4 comes from the vibration at 113 cm⁻¹ (kinetic energy 71% O and 28% Ba), 14.3 from that at 65 cm⁻¹ (76% Ba and 15% O) and 6.13 from that at 194 cm⁻¹ (67% Nb and 26% O). The polar vibrations' mean frequency, weighted by what each adds and taken over inverse squares, is 97 cm⁻¹.", "Optical vibrations at Γ, without the longitudinal shift, run from 65 to 836 cm⁻¹, and number 69. The lowest one's kinetic energy is 76% Ba and 15% O, and the highest one's 96% O. With the field that a long polar wave brings, the highest frequency in any direction is 841 cm⁻¹."]}, "run_times": {"this_calculation": ["Our DFT code, PBEsol DFPT Γ-point phonons, permittivity and Born charges with their ground state (24 atoms, 75 k-points, 144-point k-mesh for the field's response in a reduced basis): 6.5 min on 16 vCPUs (AMD EPYC)."]}}